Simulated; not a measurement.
{"step": "Co(NO)* → Co* + NO*", "face": "CoAl(110)", "about": "Part of a network of reactions for the thermal atomic layer deposition of CoAl on itself. The slab was cut from the crystal at rev-vdW-DF2's lattice (a = 2.839 Å), and is 6.2 Å thick, with its lowest 50% of atoms held and Al and Co outermost. It's the face that NiAl and RhAl have lowest in rev-vdW-DF2, and its surface energy is 5% above that of CoAl's own lowest, (210), at the middle of the film's range of chemical potentials. In rev-vdW-DF2's tests of this slab with Cl, CO and an adatom, a finer k-mesh than the energies' moved an energy of adsorption by up to 0.02 eV (0.8%), a wider cell (where the site was the same) by 0.006 eV (0.3%), and more held layers by 0.04 eV (1.9%), where the percentages are of those energies' mean size. The clean slab has no moment in rev-vdW-DF2, but r²SCAN+rVV10 has a magnetic state that is 41 meV an atom lower, which isn't used.", "method": "Plane-wave PAW DFT in our DFT code. rev-vdW-DF2 made the structures and vibrations, from starts that learned potentials proposed, and r²SCAN+rVV10, optB88-vdW and RPBE are single points on those structures. optB88-vdW is close kin to rev-vdW-DF2, so their agreement shows little, and RPBE has no dispersion, so it binds large fragments too weakly. A star marks what is adsorbed. Each fragment is alone in its cell on a clean face, where a film that grows is crowded and rough. Energies are electronic, with no zero-point energy unless they say so. The slab is Al32Co32, with its lowest 32 atoms held, in a cell of 0.91 nm² by 22.5 Å, with a dipole correction. Its k-mesh is 2×2 shifted for structures and 3×3 shifted for energies, which are extrapolated from a Gaussian smearing of 0.2 eV. Each energy had a search for lower electronic states. rev-vdW-DF2's also tested for a magnet, and the other methods have spin only where it found one. Wavenumbers are with the slab held still, so by the reduced mass the stretch of a bond to one of its atoms is too low, by up to about half where that atom is much the lighter. Reactants and products are each at their lowest found, and apart, from runs that aren't among those timed here. Atoms count as bonded within 1.22 times the sum of their covalent radii plus 0.1 Å, and hollows of different stacking aren't told apart.", "search": "The learned potential PET-MAD began 18 scans and 40 guesses with the bonds half made, and refined the lowest, which it also tried at 24 other places. Another learned potential climbed from 32 copies of the lowest tops. DFT tried 3 of the lowest paths, and a lower one may exist. Moves between sites and conformers are taken to be faster than the step. One calculator jumped between all these structures, which is the likely cause of any warning on its trajectory's energy.", "known_errors": ["Against 15 barriers of small molecules on Ru, Rh, Ir and NiAl, derived from measurements (three are those of functionals that match molecular beams, one of them RPBE), the mean absolute error was 0.41 eV (46% of the mean size) in rev-vdW-DF2, 0.50 (55%) in r²SCAN+rVV10, 0.35 (39%) in optB88-vdW and 0.16 (18%) in RPBE. On average rev-vdW-DF2 put the 7 from the gas 0.56 eV (77%) too low, the 5 splittings on the surface 0.29 eV (31%) too low and the 3 recombinations 0.28 eV (22%) too high. In rev-vdW-DF2, 29 differences between them of over 0.2 eV (0.87 on average) were 58% off, and 86% had the right sign. So rev-vdW-DF2 missed our pass mark (0.2 eV and 25%, with differences under 50% off and 85% right in sign). RPBE met it. Trends between faces are barely tested. No measured case had a halogen, a precursor or a large ligand, or was on Mo or a silicide.", "In all 26 whole reactions that were checked against tabulated enthalpies (of metal halides, carbonyls and RuO₄), all four methods put the way from the gaseous precursor to the film too far uphill, by a mean 1.6 to 1.9 eV a molecule (47% to 57% of the mean size). Their spread doesn't show this error, and how it's shared among the steps is unknown.", "A random 162 steps were searched again on PET-MAD alone, about three times as hard and from another seed. In rev-vdW-DF2 its top was over 0.1 eV lower (about 14% of a typical barrier) in 24, and that much higher in 11. Only 10 of the lower ones were converged saddles that lead to the products, and those were at most 0.5 eV lower.", "As a test of the program alone, VASP made r²SCAN+rVV10 single points on the same structures for 1099 steps of smaller fragments without spin. Its barriers differed from our DFT code's by a mean 0.004 eV (0.6% of their mean size), and by at most 0.03."], "outcome": "The top is a saddle that was converged on DFT's forces, with a negative curvature along its mode. DFT relaxations from its two sides gave the structures before and after it. Those could stop at 0.05 eV/Å, so either may be a shelf and no true minimum.", "top_above_the_reactants_eV": {"rev-vdW-DF2": 0.27, "optB88-vdW": 0.3, "RPBE": 0.57}, "reaction_energy_eV": {"rev-vdW-DF2": -0.09, "optB88-vdW": -0.05, "RPBE": 0.12, "signs": "differ, but only by RPBE's"}, "rates": {"about": "By transition-state theory, at kT/h over the highest in free energy of the top and the two sides, with no tunnelling, diffusion or count of equivalent paths. Where two fragments meet, a constant is per site, and is to be multiplied by both coverages. The adsorbate's atoms vibrate harmonically on a rigid slab, with imaginary modes and those under 50 cm⁻¹ raised to that, which understates the entropy of what is loosely bound.", "°C": [200, 300, 400], "forward": {"rev-vdW-DF2_zero_point_change_to_the_top_eV": -0.04, "rev-vdW-DF2_prefactor_over_the_top_at_300_°C_per_s": "8.4e+11", "log10_rate_constant_per_s": {"rev-vdW-DF2": [9.4, 9.9, 10.2], "r²SCAN+rVV10": [9.6, 10.0, 10.3], "optB88-vdW": [9.1, 9.6, 10.0], "RPBE": [6.3, 7.3, 8.0], "range": [3.3, 2.7, 2.3], "range_without_RPBE": [0.5, 0.4, 0.3]}}, "backward": {"rev-vdW-DF2_zero_point_change_to_the_top_eV": -0.02, "rev-vdW-DF2_prefactor_over_the_top_at_300_°C_per_s": "4.1e+12", "log10_rate_constant_per_s": {"rev-vdW-DF2": [9.0, 9.7, 10.1], "r²SCAN+rVV10": [9.9, 10.4, 10.8], "optB88-vdW": [9.1, 9.8, 10.2], "RPBE": [8.1, 8.9, 9.5], "range": [1.8, 1.5, 1.3], "range_without_RPBE": [0.9, 0.7, 0.7]}}}, "in_rev-vdW-DF2": {"apart": {"Co(NO)*": "Co to 2 Al and 2 Co", "Co*": "Co to 2 Al and 2 Co", "NO*": "N to 2 Co"}, "along_the_path": {"before": {"eV_against_the_top_on_the_structures_mesh": -0.01, "parting_Co1–O3_Å": 2.08, "bonded": "Co to 2 Al and 2 Co; N to 2 Al and 2 Co"}, "top": {"eV_against_the_top_on_the_structures_mesh": 0.0, "parting_Co1–O3_Å": 2.33, "bonded": "Co to 2 Al and 2 Co; N to 1 Al and 2 Co"}, "after": {"eV_against_the_top_on_the_structures_mesh": -0.15, "parting_Co1–O3_Å": 3.37, "bonded": "Co to 2 Al and 2 Co; N to 2 Co"}}, "at_the_top": {"bonds_to_the_slab_Å": {"Co1–Co(s)": [2.26, 2.26], "Co1–Al(s)": [2.58, 2.58], "N2–Co(s)": [1.79, 1.83], "N2–Al(s)": [2.48]}, "own_bonds_Å": {"N2–O3": 1.26}, "bader_charge_e": -1.1, "bader_charges_e": {"Co1": -0.16, "N2": -0.43, "O3": -0.51}, "work_function_eV": {"clean": 5.0, "with_it": 4.85}, "d_band_centre_of_the_bonded_atoms_when_clean_eV": -0.72, "moment_of_the_cell_μB": 3.55, "largest_move_of_a_slab_atom_Å": 0.22, "wavenumbers_cm-1": "55 82 98 162 205 295 397 472 1271", "structure_Å": "Co1 0.00 0.00 1.58; N2 -1.55 -2.16 1.16; O3 -1.29 -1.78 2.34; Al(s) 1.74 -1.09 0.03; Al(s) -1.61 1.28 0.03; Co(s) -0.81 -1.16 -0.18; Co(s) 0.88 1.24 -0.10; Al(s) -3.34 -0.96 -0.07; Co(s) -2.29 -3.24 -0.06"}}, "doubts": ["Some of these results are doubtful; see the notes after them."], "notes_on_the_results": {"doubts": ["Co(NO)* has a moment, but r²SCAN+rVV10 would make the whole slab a magnet. So that method ran without spin, and its energy includes rev-vdW-DF2's change with spin, of -0.03 eV.", "Co* has a moment, but r²SCAN+rVV10 would make the whole slab a magnet. So that method ran without spin, and its energy includes rev-vdW-DF2's change with spin, of -0.68 eV.", "Co* has a moment in RPBE that differs from rev-vdW-DF2's by over 2 μB, so that energy may include the slab's own magnetism.", "Co* had the program's warning on its electronic state: unconfirmed state.", "On a rigid slab the saddle has no imaginary mode, so its lowest one is left out of the rates.", "The top has a moment, but r²SCAN+rVV10 would make the whole slab a magnet. So that method ran without spin, and its energy includes rev-vdW-DF2's change with spin, of -0.48 eV.", "The top has a moment in RPBE that differs from rev-vdW-DF2's by over 2 μB, so that energy may include the slab's own magnetism."]}, "run_times": ["a search for a fragment's poses with the learned potential PET-MAD (67 atoms): 436 s on 16 vCPUs (AMD EPYC).", "a search for a step's saddles with the learned potential PET-MAD (67 atoms): 944 s on 16 vCPUs (AMD EPYC).", "rev-vdW-DF2 search for a saddle and its ends in our DFT code, with the learned potential PET-MAD choosing the steps, 2 runs (67 atoms): 579 to 2,430 s each on 16 vCPUs (AMD EPYC).", "rev-vdW-DF2 relaxation of a slab in our DFT code (64 atoms): 17 s on 16 vCPUs (AMD EPYC).", "rev-vdW-DF2 single point on a slab in our DFT code, with a search for lower electronic states, 4 runs (64 to 67 atoms): 11 to 373 s each on 16 vCPUs (AMD EPYC).", "r²SCAN+rVV10 single point on a slab in our DFT code, with a search for lower electronic states, 2 runs (64 to 67 atoms): 62 to 103 s each on 16 vCPUs (AMD EPYC).", "optB88-vdW single point on a slab in our DFT code, with a search for lower electronic states, 2 runs (64 to 67 atoms): 23 to 331 s each on 16 vCPUs (AMD EPYC).", "RPBE single point on a slab in our DFT code, with a search for lower electronic states, 2 runs (64 to 67 atoms): 15 to 256 s each on 16 vCPUs (AMD EPYC).", "searches for saddles and their ends with a learned potential, and not DFT (67 atoms): 19 s on one shared H100.", "rev-vdW-DF2 force constants of an adsorbate by finite differences in our DFT code (67 atoms): 492 s on 16 vCPUs (AMD EPYC)."]}